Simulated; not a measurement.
{"formula": "Y2AuIn8", "space_group": "P4/mmm", "property": "Mössbauer parameters", "of": {"nucleus": "197Au"}, "method": {"name": "r²SCAN", "program": "dft", "known_error": "Those of linear gold(I) were 11 to 38% too small, and those of square-planar gold(III) up to 1.9 mm/s off, most of all where the measured one is near zero."}, "notes": ["Spin–orbit coupling is left out, which can move the gradients at and beside Au and In. In our tests it moved some heavy elements' by next to nothing, and Bi's in Bi₂Se₃ by over half.", "The line was fitted to shifts from −1.47 to +2.45 mm/s, so one outside that range may be further off."], "values": {"sites": {"Au": {"isomer_shift_mm_per_s": null, "quadrupole_splitting_mm_per_s": 0.48, "Vzz_1e21_V_per_m2": 4.48, "asymmetry": 0, "Vzz_axis": "along c"}}}, "structure": {"cell": {"a": 4.725, "c": 12.076}, "sites": [["Y", "2g", 0, 0, 0.3145], ["Au", "1a", 0, 0, 0], ["In", "2e", 0, 0.5, 0.5], ["In", "2h", 0.5, 0.5, 0.3113], ["In", "4i", 0, 0.5, 0.1312]], "relaxed_in": "r²SCAN", "starting_structure": "a calculated one from the Alexandria database"}, "ground_state": {"method": "r²SCAN", "program": "dft", "energy_above_hull_meV_per_atom": 43, "magnetic_order": "none"}, "notes_on_the_results": {"notes": ["The parameters are for atoms at rest. Velocities are for the γ ray of 77.3 keV. The splitting has the sign of eQVzz, for the ground level's tabulated quadrupole moment Q of +547 mb (Stone, IAEA, INDC(NDS)-0833, 2021).", "At Au the isomer shift comes out as +2.46 mm/s.", "At Au, a coarser mesh of k-points changes the quadrupole splitting by 0.06 mm/s.", "By Löwdin's projections in the DFT code, Au's d orbitals hold 9.58 electrons, and dxy + dx²−y² − (dxz + dyz)/2 − dz² is −0.01, with z along the axis of Vzz. These counts move charge from anions to cations, so they compare only between sites with like neighbours, and to about 0.03 electron. A positive imbalance makes Vzz more positive, but uneven p orbitals, which aren't counted, often outweigh it.", "The isomer shift is against a source in Pt, from the density at the nucleus by a straight line that is fitted to the measured shifts of 12 sites. It misses those by nearly a fifth of their range, so the shift isn't given as a value."]}, "run_times": {"this_property": ["r²SCAN single point with electric field gradients (11 atoms, 726 k-points): 67 s on 4 vCPUs (Intel Xeon).", "r²SCAN single point with electric field gradients on a coarser k-mesh as a check (11 atoms, 324 k-points): 17 s on 4 vCPUs (Intel Xeon).", "r²SCAN single point (11 atoms, 324 k-points): 31 s on 4 vCPUs (AMD EPYC).", "Together these used 7.7 vCPU-minutes."]}}